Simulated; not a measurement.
{"formula": "AgNiAuO4", "space_group": "Imma", "property": "Bader charges", "method": {"name": "r²SCAN+U (U = 2.4 eV on Ni), with Bader's analysis of the density", "program": "our DFT code", "known_error": "In our tests on over 100 crystals, our DFT code's and VASP's mean charges of an element differed by 0.01 e in the median, and by about 0.3 e at most, in perchlorates, where our DFT code's match a calculation with all the electrons."}, "notes": ["Sites are numbered by element in the order of the structure's list, and are given only where an element's atoms differ by 0.05 e or more.", "A Bader charge is not an oxidation state: in a salt it's usually smaller, and in an alloy it also counts how the atoms share the space.", "Our own script averages the atoms' charges, and gives any maximum of the density on a bond between two like atoms of a non-metal or metalloid to those atoms.", "Electrons between the atoms, as in an electride, count as an atom's unless the density has a maximum there.", "The values leave out spin–orbit coupling.", "The remaining notes are on the crystal's structure and ground state.", "r²SCAN+U can choose the wrong magnetic order, or give one to a crystal that really has none."], "caution": "The crystal's structure or ground state is in some doubt; see the notes after the results.", "structure": {"cell": {"a": 6.031, "b": 6.475, "c": 8.878}, "sites": [["Ag", "4e", 0, 0.25, 0.6519], ["Ni", "4c", 0.25, 0.25, 0.25], ["Au", "4a", 0, 0, 0], ["O", "8h", 0, 0.044, 0.2255], ["O", "8i", 0.214, 0.25, 0.008]], "relaxed_in": "r²SCAN+U (U = 2.4 eV on Ni)", "starting_structure": "a calculated one from the Alexandria database"}, "values": {"mean_charges_e": {"Ag": 0.8, "Ni": 1.35, "Au": 1.54, "O": -0.92}, "charges_of_unlike_sites_e": {"O1": -0.99, "O2": -0.86}, "mean_basin_volumes_Å3": {"Ag": 18.9, "Ni": 9.1, "Au": 13.3, "O": 11.4}}, "ground_state": {"method": "r²SCAN+U", "program": "our DFT code", "energy_above_hull_meV_per_atom": 120, "magnetic_order": "ferromagnetic", "kind_of_order_is_decided_in_this_method": false}, "notes_on_the_results": {"notes": ["The remaining notes are on the crystal's structure and ground state.", "The magnetic order is undecided, since the lowest states are too close to rank with confidence.", "The crystal comes out as a metal with its U, which suits insulators: a U favours moments, and an order of charges or orbitals that would open a gap can be missed."]}, "run_times": {"this_property": ["Our DFT code, r²SCAN+U single point with Bader charges (14 atoms, 8×8×8 k-mesh, spin-polarised): 29 s on 16 vCPUs (AMD EPYC)."]}}